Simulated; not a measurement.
{"formula": "Mn3As2", "space_group": "C2/m", "property": "altermagnetism and spin splitting", "method": {"name": "r²SCAN", "program": "dft", "known_error": "Its classing of a given order agreed with a second analysis for all 137 antiferromagnets in our tests, so it is as sure as the calculated order and structure."}, "notes": ["These values belong to the calculated collinear order, which may well not be the real one, and another order would have others.", "The remaining notes are on the crystal's structure and ground state.", "A non-collinear magnetic order, of which none was calculated, may be lower.", "r²SCAN can give a metal moments that are too large, or that the real one lacks, and can choose the wrong order.", "r²SCAN's large moments on Mn made several metals' volumes over 5% too large in our tests."], "caution": "The crystal's structure or ground state is in some doubt; see the notes after the results.", "structure": {"cell": {"a": 13.318, "b": 3.73, "c": 9.263, "beta": 132.11}, "sites": [["Mn", "2a", 0, 0, 0], ["Mn", "2d", 0, 0.5, 0.5], ["Mn", "4i", 0.1206, 0, 0.4211], ["Mn", "4i", 0.2003, 0, 0.8282], ["As", "4i", 0.2521, 0, 0.316], ["As", "4i", 0.4419, 0, 0.1606]], "relaxed_in": "r²SCAN", "starting_structure": "a calculated one from the Materials Project"}, "values": {"is_altermagnet": false, "largest_spin_moment_within_a_sphere_μB": 4.09}, "ground_state": {"method": "r²SCAN", "program": "dft", "energy_above_hull_meV_per_atom": 31, "magnetic_order": "antiferromagnetic", "kind_of_order_is_decided_in_this_method": false}, "notes_on_the_results": {"notes": ["In the calculated order, spins are opposed in all of the Mn2–Mn3 pairs at 2.86 Å and in all of the Mn2–Mn4 pairs at 2.99 Å. An element's sites are numbered as they come in the structure. The real crystal's pattern can be another.", "It isn't an altermagnet, since a translation takes one spin's atoms to the other's, which makes the two spins' bands the same at every k-point. None of the orders that were searched is one.", "The remaining notes are on the crystal's structure and ground state.", "The crystal lies 31 meV per atom above another structure of this formula, one from our own calculations in space group Ibam.", "The magnetic order is undecided, since the lowest states are too close to rank with confidence."]}}